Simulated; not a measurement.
{"formula": "RaZnPH", "space_group": "P3m1", "property": "relaxed structure and formation energy", "method": {"name": "r²SCAN", "program": "dft", "known_error": "On compounds other than oxides and halides in our tests, it missed measured formation enthalpies by 0.06 eV per atom and volumes by 1.6% on average."}, "notes": ["A learned potential took the relaxation's first steps, and DFT finished it. No distortion of lower symmetry was looked for, except any that an order of spins or orbitals brings, so the crystal may be unstable against one.", "The values with spin–orbit coupling rest on a further run, with no atom moved. All the others leave it out.", "The hull is built from a list of measured and predicted phases of these elements, in the same method. Most of those were relaxed by a learned potential and then loosely by DFT, which in a few left the potential's cell as it was.", "The formation energy leaves out zero-point energy, which matters with so much hydrogen.", "The formation energy is relative to bcc Ra, hcp Zn, black P (measured enthalpies usually start from red P or else from white P, which lies higher) and H₂ molecules.", "Our list of phases has no other structure of this formula, so none was compared.", "Nearly all the compounds of Ra from which the hull is built are copies of like elements' compounds, so a missing competing phase is likelier than usual.", "Radium has no stable isotope, so this crystal is radioactive.", "The gap in r²SCAN is typically 20 to 30% too narrow, by our tests."], "structure": {"cell": {"a": 4.282, "c": 5.24}, "sites": [["Ra", "1a", 0, 0, 0], ["Zn", "1b", "1/3", "2/3", 0.4668], ["P", "1c", "2/3", "1/3", 0.5443], ["H", "1b", "1/3", "2/3", 0.14]], "relaxed_in": "r²SCAN", "before_relaxation": {"source": "a guess, made by putting other elements into another crystal's structure, with its cell estimated from like compounds, by learned potentials and a fit to DFT's volumes", "space_group": "P3m1", "cell": {"a": 4.244, "c": 5.339}, "sites": [["Ra", "1a", 0, 0, 0], ["Zn", "1b", "1/3", "2/3", 0.472], ["P", "1c", "2/3", "1/3", 0.5484], ["H", "1b", "1/3", "2/3", 0.1527]]}}, "values": {"formation_energy_eV_per_atom": -0.733, "energy_above_hull_meV_per_atom": 0, "cohesive_energy_eV_per_atom": 2.9, "band_gap_eV": 1.69, "gap_is_direct": false, "least_direct_gap_eV": 1.86, "density_g_per_cm3": 6.45, "volume_Å3_per_atom": 20.81, "magnetic_order": "none", "formation_energy_with_spin_orbit_eV_per_atom": -0.734, "band_gap_with_spin_orbit_eV": 1.67, "least_direct_gap_with_spin_orbit_eV": 1.85, "dimensions_of_bonding": 3, "is_polar": true, "nearest_neighbours_Å": {"Zn–H": 1.71, "Zn–P": 2.51, "Ra–H": 2.58}, "neighbours": {"Ra": "3 H at 2.58 Å and 3 P at 3.44 Å [3 more P at 3.77 Å]", "Zn": "1 H at 1.71 Å and 3 P at 2.51 Å [ZnHP₃, with angles of 99 and 117°]", "P": "3 Zn at 2.51 Å and 3 Ra at 3.44 Å", "H": "1 Zn at 1.71 Å and 3 Ra at 2.58 Å"}, "shortest_distances_of_other_pairs_Å": {"Ra–Zn": 3.48}, "lowest_mixture_of_other_formulas": [{"formula": "RaZnH4", "space_group": "Pnma", "share_of_atoms": 0.375, "formation_energy_eV_per_atom": -0.413, "structure_is_by_analogy": true}, {"formula": "Ra2ZnP2", "space_group": "Ibam", "share_of_atoms": 0.312, "formation_energy_eV_per_atom": -0.972, "structure_is_by_analogy": true}, {"formula": "RaZn2P2", "space_group": "I4/mmm", "share_of_atoms": 0.312, "formation_energy_eV_per_atom": -0.772, "structure_is_by_analogy": true}], "energy_above_that_mixture_meV_per_atom": -33}, "notes_on_the_results": {"notes": ["Through its 3 P and 3 H, Ra shares edges with 6 Ra and 3 Zn, and corners with 6 Zn. Through its 3 P and 1 H, Zn shares edges with 3 Ra, and corners with 6 Ra and 6 Zn (Zn–P–Zn 117°).", "The relaxed crystal is itself among the listed phases, one built by analogy with a form of BaZnPH.", "No moments survive from a start with parallel spins.", "The band gap is indirect, from A to Γ. The least direct gap lies at Γ."]}, "run_times": {"relaxation_and_ground_state": ["The learned potential PET-MAD, first guess at the structure, which DFT may not use (4 atoms): 9 s on 4 vCPUs (AMD EPYC).", "r²SCAN single point, 3 runs (4 atoms): from 4 s (100 k-points) to 16 s (525 k-points) on 4 vCPUs (Intel Xeon), summing to 31 s.", "r²SCAN relaxation (4 atoms, 135 k-points, 7 steps): 23 s on 4 vCPUs (Intel Xeon).", "r²SCAN single point with band energies, 2 runs (4 atoms, 135 k-points): 3 s (bands at 8 k-points) and 7 s (bands at 105 k-points) on 4 vCPUs (Intel Xeon).", "r²SCAN+SOC single point with band energies (4 atoms, 100 k-points, bands at 9 k-points): 12 s on 4 vCPUs (Intel Xeon).", "Together these used 5.7 vCPU-minutes."]}}